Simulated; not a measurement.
{"formula": "Ca2Cu2Zn", "space_group": "Immm", "property": "Bader charges", "method": {"name": "r²SCAN, with Bader's analysis of the density", "program": "our DFT code", "known_error": "In our tests on over 100 crystals, our DFT code's and VASP's mean charges of an element differed by 0.01 e in the median, and by about 0.3 e at most, in perchlorates, where our DFT code's match a calculation with all the electrons."}, "notes": ["A Bader charge is not an oxidation state: in a salt it's usually smaller, and in an alloy it also counts how the atoms share the space.", "Our own script averages the atoms' charges, and gives any maximum of the density on a bond between two like atoms of a non-metal or metalloid to those atoms.", "Electrons between the atoms, as in an electride, count as an atom's unless the density has a maximum there."], "values": {"mean_charges_e": {"Ca": 1.3, "Cu": -0.93, "Zn": -0.74}, "mean_basin_volumes_Å3": {"Ca": 15.3, "Cu": 23.8, "Zn": 25.1}}, "structure": {"cell": {"a": 4.254, "b": 5.37, "c": 9.052}, "sites": [["Ca", "4i", 0, 0, 0.307], ["Cu", "4g", 0, 0.2474, 0], ["Zn", "2b", 0, 0.5, 0.5]], "relaxed_in": "r²SCAN", "starting_structure": "a calculated one from the Alexandria database"}, "ground_state": {"method": "r²SCAN", "program": "our DFT code", "energy_above_hull_meV_per_atom": 2, "magnetic_order": "none"}, "run_times": {"this_property": ["Our DFT code, r²SCAN single point with Bader charges (5 atoms, 864 k-points): 17 s on 4 vCPUs (AMD EPYC)."]}}